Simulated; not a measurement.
{"formula": "AgTi4S8", "space_group": "C2/m", "property": "relaxed structure and formation energy", "method": {"name": "r²SCAN", "program": "dft", "known_error": "On compounds other than oxides and halides in our tests, it missed measured formation enthalpies by 0.06 eV per atom and volumes by 1.6% on average. Its competing phases and elements may have used any of our builds. Put on one zero, their energies agreed within 0.13 meV per atom in nine of ten, but about one magnetic run in fifty ended in another state."}, "notes": ["A learned potential took the relaxation's first steps, and DFT finished it. No distortion of lower symmetry was looked for, except any that an order of spins or orbitals brings, so the crystal may be unstable against one.", "The hull is built from a list of measured and predicted phases of these elements, in the same method. Most of those were relaxed by a learned potential and then loosely by DFT, which in a few left the potential's cell as it was.", "In our tests the cohesive energies of 22 transition metals missed by 0.4 eV per atom on average, and a compound carries its elements' errors in proportion.", "The states at the Fermi level are averaged over about 0.1 eV.", "A label such as Ti1 counts that element's sites, in the structure's order.", "The formation energy is relative to fcc Ag, ω-Ti (lower in r²SCAN than its usual form) and orthorhombic S₈."], "caution": "Some of these results are doubtful; see the notes after them.", "structure": {"cell": {"a": 11.887, "b": 6.87, "c": 8.649, "beta": 132.7}, "sites": [["Ag", "2a", 0, 0, 0], ["Ti", "4h", 0, 0.2554, 0.5], ["Ti", "4i", 0.2541, 0, 0.5052], ["S", "4i", 0.026, 0, 0.7187], ["S", "4i", 0.4718, 0, 0.2747], ["S", "8j", 0.2237, 0.2516, 0.2765]], "relaxed_in": "r²SCAN", "before_relaxation": {"source": "a guess, made by putting other elements into another crystal's structure, and relaxing or resizing it with learned potentials", "space_group": "C2/m", "cell": {"a": 11.949, "b": 6.909, "c": 8.653, "beta": 133.25}, "sites": [["Ag", "2a", 0, 0, 0], ["Ti", "4h", 0, 0.2577, 0.5], ["Ti", "4i", 0.2513, 0, 0.4988], ["S", "4i", 0.0278, 0, 0.7196], ["S", "4i", 0.4709, 0, 0.273], ["S", "8j", 0.2232, 0.2541, 0.2764]]}}, "values": {"formation_energy_eV_per_atom": -1.387, "energy_above_hull_meV_per_atom": 0, "cohesive_energy_eV_per_atom": 4.87, "band_gap_eV": 0.0, "states_at_fermi_level_per_eV_per_atom": 0.43, "unenhanced_sommerfeld_coefficient_mJ_per_K2_per_mol_of_atoms": 1.01, "density_g_per_cm3": 3.56, "volume_Å3_per_atom": 19.97, "magnetic_order": "none", "dimensions_of_bonding": 3, "is_polar": false, "nearest_neighbours_Å": {"Ti–S": 2.41, "Ag–S": 2.65}, "neighbours": {"Ag": "6 S (2 at 2.65 and 4 at 2.67 Å) and 2 Ti at 3.21 Å [AgS₆ octahedron, angles 81 to 99°]", "Ti1": "6 S (2 at 2.42, 2 at 2.43 and 2 at 2.44 Å) [TiS₆ octahedron]", "Ti2": "6 S at 2.41 to 2.47 Å and 1 Ag at 3.21 Å [TiS₆ octahedron]", "S1": "3 Ti (2 at 2.44 and 1 at 2.47 Å) and 1 Ag at 2.65 Å", "S2": "3 Ti (1 at 2.41 and 2 at 2.42 Å)", "S3": "3 Ti (1 at 2.42, 1 at 2.43 and 1 at 2.46 Å) and 1 Ag at 2.67 Å"}, "shortest_distances_of_other_pairs_Å": {"Ti–Ti": 3.36}, "lowest_mixture_of_other_formulas": [{"formula": "AgTi6S12", "space_group": "C2/m", "share_of_atoms": 0.974, "formation_energy_eV_per_atom": -1.423, "structure_is_from": "the Materials Project"}, {"formula": "Ag", "share_of_atoms": 0.026}], "energy_above_that_mixture_meV_per_atom": -1}, "notes_on_the_results": {"notes": ["Through its 6 S, Ag shares faces with 2 Ti, and corners with 12 Ti. Through its 6 S, Ti1 shares edges with 6 Ti, and corners with 4 Ag. Through its 6 S, Ti2 shares a face with 1 Ag, edges with 6 Ti, and corners with 2 Ag.", "Learned potentials relaxed some other structures of this formula and put them higher, and DFT didn't calculate them, so one may still be lower. The nearest is in space group R-3m, and is estimated to lie about 20 meV per atom higher.", "The relaxed crystal is itself among the listed phases, one built by analogy with a form of LiTi₄S₈.", "No lower state came from starting with parallel spins. The first, coarse run had moments, which died in the relaxation."]}, "run_times": {"relaxation_and_ground_state": ["The learned potential PET-MAD, first guess at the structure, which DFT may not use (13 atoms): 12 s on 4 vCPUs (AMD EPYC).", "r²SCAN single point, 2 runs (13 atoms): 9 s (5×5×5 k-mesh, light settings) and 18 s (32 k-points, spin-polarised) on 4 vCPUs (AMD EPYC).", "r²SCAN single point, 3 runs (13 atoms): from 8 s (5×5×5 k-mesh, spin-polarised, light settings) to 13 s (7×7×7 k-mesh) on 16 vCPUs (AMD EPYC), summing to 30 s.", "r²SCAN relaxation, 2 runs (13 atoms, 160 k-points, spin-polarised, 5 steps): 21 to 27 s each on 16 vCPUs (AMD EPYC).", "r²SCAN single point with band energies (13 atoms, 180 k-points, bands at 242 k-points): 15 s on 16 vCPUs (AMD EPYC).", "Together these used 27 vCPU-minutes."]}}